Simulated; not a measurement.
{"formula": "LaTe", "space_group": "Fm-3m", "property": "surface energy and work function", "of": {"face": "(1 0 0)", "termination": "LaTe, with LaTe at 3.23 Å beneath it as cut"}, "method": {"name": "r²SCAN+rVV10 on a slab", "program": "dft", "known_error": "In our r²SCAN tests, work functions were 0.2 eV too low on average and up to 0.7 (37 faces of 16 crystals), and five elements' mean surface energies within 21% of measurement; compounds' are untested."}, "notes": ["The surface stress is rough: in our test on one face of a metal, it went from 0.8 to 1.9 N/m with the mesh and the thickness.", "The cut breaks 9.6 La–Te (3.23 Å) bonds per nm², for the two new faces together.", "The slab is bare and stoichiometric. A learned potential (PET-OMat) chose its cut and starting positions, from which r²SCAN+rVV10 relaxed it. A reconstruction may have been missed, and no other thickness was tried.", "The values leave out spin–orbit coupling."], "structure": {"cell": {"a": 6.462}, "sites": [["La", "4a", 0, 0, 0], ["Te", "4b", 0.5, 0.5, 0.5]], "relaxed_in": "r²SCAN+rVV10", "starting_structure": "a measured one from the Crystallography Open Database", "slab": {"atoms": 10, "thickness_A": 16.2, "surface_cell": {"a": 4.57, "b": 4.57, "gamma": 90.0}}}, "values": {"surface_energy_J_per_m2": 0.57, "work_function_eV": 2.86, "tensile_surface_stress_averaged_over_directions_N_per_m": 1.4, "outer_atoms_move_out_from_slab_middle_A": {"La": -0.21, "Te": 0.25}}, "ground_state": {"method": "r²SCAN+rVV10", "program": "dft", "energy_above_hull_meV_per_atom": 0, "magnetic_order": "none"}, "run_times": {"this_property": ["The learned potential PET-OMat, first guess at the structure, which DFT may not use (2 atoms): 12 s on 4 vCPUs (AMD EPYC).", "The learned potential PET-OMat, screening and relaxations of candidate slabs, 3 runs (at most 112 atoms): from 23 s (1 face) to 39 s (8 faces) on 16 vCPUs, summing to 85 s.", "r²SCAN+rVV10 relaxation in a fixed cell (10 atoms, 64 k-points, cell with vacuum, 4 steps): 39 s on 4 vCPUs (Intel Xeon Platinum 8488C).", "r²SCAN+rVV10 relaxation in a fixed cell, 5 runs (cell with vacuum): from 10 s (8 atoms, 64 k-points, 5 steps) to 45 s (28 atoms, 24 k-points, 4 steps) on 16 vCPUs, summing to 2.1 min.", "r²SCAN+rVV10 single point, 7 runs: from 25 s (2 atoms, 2,592 k-points) to 1.8 min (4 atoms, 1,566 k-points) on 4 vCPUs (Intel Xeon), summing to 6.3 min.", "r²SCAN+rVV10 single point, 4 runs (cell with vacuum): from 13 s (14 atoms, 108 k-points) to 45 s (28 atoms, 54 k-points) on 16 vCPUs, summing to 1.7 min.", "Together these used 1.9 vCPU-hours.", "These runs were for 6 cuts of its faces together."]}}